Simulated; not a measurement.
{"formula": "Cu2MnGeS4", "space_group": "I-42m", "property": "relaxed structure and formation energy", "method": {"name": "r²SCAN", "program": "dft", "known_error": "On compounds other than oxides and halides in our tests, it missed measured formation enthalpies by 0.06 eV per atom and volumes by 1.6% on average. Its competing phases and elements may have used any of our builds. Put on one zero, their energies agreed within 0.13 meV per atom in nine of ten, but about one magnetic run in fifty ended in another state."}, "notes": ["A learned potential took the relaxation's first steps, and DFT finished it. No distortion of lower symmetry was looked for, except any that an order of spins or orbitals brings, so the crystal may be unstable against one.", "The hull is built from a list of measured and predicted phases of these elements, in the same method. Most of those were relaxed by a learned potential and then loosely by DFT, which in a few left the potential's cell as it was.", "In our tests the cohesive energies of 22 transition metals missed by 0.4 eV per atom on average, and a compound carries its elements' errors in proportion.", "Its gap is called direct or indirect in the zone of the magnetic cell, which is twice as large as the crystal's primitive cell and folds its bands.", "r²SCAN can choose the wrong magnetic order, or give one to a crystal that really has none."], "caution": "Some of these results are doubtful; see the notes after them.", "values": {"formation_energy_eV_per_atom": -0.597, "energy_above_hull_meV_per_atom": 0, "cohesive_energy_eV_per_atom": 3.94, "band_gap_eV": 0.99, "gap_is_direct": true, "least_direct_gap_eV": 0.99, "density_g_per_cm3": 4.19, "volume_Å3_per_atom": 18.99, "magnetic_order": "antiferromagnetic", "kind_of_order_is_decided_in_this_method": true, "net_moment_μB_per_formula_unit": 0.0, "dimensions_of_bonding": 3, "is_polar": false, "nearest_neighbours_Å": {"Ge–S": 2.25, "Cu–S": 2.29, "Mn–S": 2.42}, "neighbours": {"Cu": "4 S at 2.29 Å [CuS₄ tetrahedron]", "Mn": "4 S at 2.42 Å [MnS₄ tetrahedron]", "Ge": "4 S at 2.25 Å [GeS₄ tetrahedron]", "S": "1 Ge at 2.25 Å, 2 Cu at 2.29 Å and 1 Mn at 2.42 Å"}, "shortest_distances_of_other_pairs_Å": {"Cu–Mn": 3.75, "Cu–Ge": 3.75, "Cu–Cu": 3.81, "Mn–Ge": 3.81}, "lowest_mixture_of_other_formulas": [{"formula": "Cu5Ge2S7", "space_group": "C2", "share_of_atoms": 0.7, "formation_energy_eV_per_atom": -0.427, "structure_is_by_analogy": true}, {"formula": "MnS", "space_group": "F-43m", "share_of_atoms": 0.2, "formation_energy_eV_per_atom": -1.12, "structure_is_from": "the Materials Project"}, {"formula": "Mn2GeS4", "space_group": "Pnma", "share_of_atoms": 0.087, "formation_energy_eV_per_atom": -0.813}, {"formula": "Ge", "share_of_atoms": 0.013}], "energy_above_that_mixture_meV_per_atom": -3}, "measured": ["Measured on Cu2MnGeS4 (Pmn21): band gap 1.9 eV.", "Measured on Cu2MnGeS4 (orthorhombic wurtz-stannite, Pmn21): band gap 2.21 eV (powder, diffuse reflectance UV-vis-NIR).", "Measured on Cu2MnGeS4 (Pmn21): band gap 2.21 eV.", "Measured on Cu2MnGeS4 (orthorhombic, Pmn21): density 4.11 g/cm³ (X-ray density).", "Measured on Cu2MnGeS4 (orthorhombic, Pmn21): density 4.087 g/cm³ (X-ray density)."], "structure": {"cell": {"a": 5.39, "c": 10.455}, "sites": [["Cu", "4d", 0, 0.5, 0.25], ["Mn", "2a", 0, 0, 0], ["Ge", "2b", 0, 0, 0.5], ["S", "8i", 0.2364, 0.2364, 0.3712]], "relaxed_in": "r²SCAN", "before_relaxation": {"source": "a calculated one from the Alexandria database", "space_group": "I-42m", "cell": {"a": 5.408, "c": 10.563}, "sites": [["Cu", "4d", 0, 0.5, 0.25], ["Mn", "2a", 0, 0, 0], ["Ge", "2b", 0, 0, 0.5], ["S", "8i", 0.2396, 0.2396, 0.3716]]}}, "notes_on_the_results": {"notes": ["Through its 4 S, Cu shares corners with 4 Cu (Cu–S–Cu 113°), 4 Mn and 4 Ge. Through its 4 S, Mn shares corners with 8 Cu and 4 Ge. Through its 4 S, Ge shares corners with 8 Cu and 4 Mn.", "The formation energy is relative to fcc Cu, antiferromagnetic δ-Mn (lower in r²SCAN than its usual form), diamond Ge and orthorhombic S₈.", "The MnS in the mixture lies 45 meV per atom below its usual form, which is in space group Fm-3m (COD 9008675).", "Another structure of this formula, one from the Materials Project in space group Pmn2_1, lies 3 meV per atom above the crystal, which counts as a tie, and has nearly the same volume.", "The relaxed crystal is itself among the listed phases, one from Alexandria.", "Without a U, the gap in r²SCAN of a compound with moments on an open d shell can be several times too narrow."]}, "run_times": {"relaxation_and_ground_state": ["The learned potential PET-OMat, first guess at the structure, which DFT may not use (8 atoms): 12 s on 4 vCPUs (Intel Xeon).", "r²SCAN single point, 7 runs (spin-polarised): from 10 s (8 atoms, 75 k-points, light settings) to 31 s (16 atoms, 64 k-points, light settings) on 4 vCPUs (AMD EPYC), summing to 2.1 min.", "r²SCAN single point, 2 runs (16 atoms, spin-polarised): 11 s (64 k-points, light settings) and 19 s (128 k-points) on 16 vCPUs (AMD EPYC).", "r²SCAN relaxation (8 atoms, 147 k-points, spin-polarised, 5 steps): 28 s on 4 vCPUs (AMD EPYC).", "r²SCAN single point with band energies, 2 runs (16 atoms, 128 k-points, spin-polarised): 18 s (bands at 5 k-points) and 49 s (bands at 141 k-points) on 16 vCPUs (AMD EPYC).", "Together these used 37 vCPU-minutes."]}}